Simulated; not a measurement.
{"formula": "BiSbTe3", "space_group": "P2/m", "property": "effective masses", "method": {"name": "HSE06 with spin–orbit coupling and without phonons, as the bare bands' conductivity masses, averaged over each edge's carriers at 300 K", "program": "dft"}, "notes": ["Coordinates of k are in the reciprocal axes of the conventional cell.", "The remaining notes are on the crystal's structure and ground state.", "The ground state's two gaps alone don't show whether spin–orbit coupling has inverted the bands.", "Without spin–orbit coupling, the gap in r²SCAN+rVV10 of a compound of Pb, Bi or Po can be far wider than the real one, as it is in PbTe and Bi₂Te₃.", "With spin–orbit coupling a gap in r²SCAN+rVV10 is usually too narrow, unless the bands are inverted, so it needn't be nearer the real one than the gap without."], "caution": "Some of these results are doubtful; see the notes after them.", "values": {"electron_mass_mₑ": 0.15, "electron_mass_in_the_lightest_direction_mₑ": 0.1, "electron_mass_in_the_heaviest_direction_mₑ": 0.98, "electron_density_of_states_mass_mₑ": 0.29, "effective_density_of_conduction_states_at_300_K_per_cm3": 3.9e+18, "hole_mass_mₑ": 0.15, "hole_mass_in_the_lightest_direction_mₑ": 0.12, "hole_mass_in_the_heaviest_direction_mₑ": 0.29, "hole_density_of_states_mass_mₑ": 0.79, "effective_density_of_valence_states_at_300_K_per_cm3": 1.8e+19}, "measured": ["Measured on BiSbTe3 (R-3m): hole mass 0.14 m_e (single crystal, cyclotron mass, field normal to sample surface, p-type metallic sample, Shubnikov-de Haas oscillations)."], "structure": {"cell": {"a": 7.521, "b": 4.338, "c": 10.715, "beta": 103.49}, "sites": [["Bi", "2m", 0.3964, 0, 0.1946], ["Sb", "2n", 0.1015, 0.5, 0.8087], ["Te", "1a", 0, 0, 0], ["Te", "1e", 0.5, 0.5, 0], ["Te", "2m", 0.207, 0, 0.6467], ["Te", "2n", 0.2762, 0.5, 0.3593]], "relaxed_in": "r²SCAN+rVV10", "starting_structure": "an ordered model of a disordered alloy, made by putting other elements into a structure from the Materials Project or the Crystallography Open Database and relaxing it with the learned potential PET-OMat"}, "ground_state": {"method": "r²SCAN+rVV10", "program": "dft", "energy_above_hull_meV_per_atom": 0, "magnetic_order": "none"}, "notes_on_the_results": {"notes": ["Electrons at 300 K, from the DFT code's levels in HSE06, with spin–orbit coupling. The sums are on a k-mesh of 21,600 points, which is filled where there are carriers. HSE06's levels were found at 134 distinct points, and give a gap of 0.15 eV. The electrons lie in two valleys near k = (0, 0, 0.2). Another minimum is 0.37 eV further from the gap, in one valley at the zone-boundary point k = (0.5, 0.5, 0).", "Over all their valleys, the conductivity mass is 0.10 mₑ at 2° from a, 0.11 along b and 0.98 at 2° from the normal to the ab plane, with a harmonic mean of 0.15. Within the layers the mass runs from 0.10 mₑ along a to 0.11 along b, with a harmonic mean of 0.10. The density-of-states mass is 0.29 mₑ, and so the complexity factor is 2.7, which is that mass over the conductivity mass's harmonic mean in all three directions, both unrounded, to the power 3/2. Among the calculated states within 0.1 eV of the edge, the next band lies at least 0.59 eV higher at the same wavevector.", "By our limits, HSE06 was made self-consistent on a thinned k-mesh here. In our tests such a mesh left light masses up to 7% off where the direct gap was under 0.8 eV.", "The least direct gap is only 0.17 eV. Light masses often go nearly as that gap, and then share HSE06's error in it. Their mean at 300 K can be well above the mass at the edge itself.", "Holes at 300 K, from the DFT code's levels in HSE06, with spin–orbit coupling. The sums are on a k-mesh of 23,800 points, which is filled where there are carriers. HSE06's levels were found at 555 distinct points, and give a gap of 0.15 eV. Of the holes, 74% lie in four valleys near k = (0.09, 0.1, −0.43) and 26% in two valleys near k = (0.18, 0, 0.32), at the same level.", "Over all their valleys, the conductivity mass is 0.12 mₑ at 2° from a, 0.13 along b and 0.29 at 2° from the normal to the ab plane, with a harmonic mean of 0.15. Within the layers the mass runs from 0.12 mₑ along a to 0.13 along b, with a harmonic mean of 0.12. The density-of-states mass is 0.79 mₑ, and so the complexity factor is 11.6, which is that mass over the conductivity mass's harmonic mean in all three directions, both unrounded, to the power 3/2. Among the calculated states within 0.1 eV of the edge and the valleys within 0.2 eV, the next band lies at least 0.10 eV lower at the same wavevector.", "HSE06 can misplace one valley against another by 0.1 eV. The assured values, the least that are left with any one moved that far, though none beyond 0.2 eV is moved towards the edge, are 0.36 mₑ for the density-of-states mass and 3.5 for the complexity factor. With such a move either way, of the farther valleys too, or with none, the conductivity mass is estimated at 0.080 to 0.12 mₑ in whichever direction is then lightest, and 0.29 to 0.95 in the heaviest.", "The least direct gap is only 0.20 eV. Light masses often go nearly as that gap, and then share HSE06's error in it. Their mean at 300 K can be well above the mass at the edge itself."], "on_the_method": {"known_error": "We have no test on so narrow a gap, and in our tests on 15 crystals without moments and with gaps over 1 eV, HSE06's electron masses were typically 10% from the measured ones, while holes' are less sure."}}, "run_times": {"this_property": ["HSE06 single point with band energies (10 atoms, 50 k-points, bands at 8 k-points): 36 s on 16 vCPUs (AMD EPYC).", "r²SCAN single point with band energies, 2 runs (10 atoms, 18 k-points, bands at 49 k-points): 24 to 25 s each on 4 vCPUs (AMD EPYC).", "r²SCAN+SOC single point with band energies, 130 runs (10 atoms, 18 k-points): from 13 s (bands at 1 k-point) to 68 s (bands at 48 k-points) on 32 vCPUs, summing to 1.7 h.", "HSE06+SOC single point with band energies, 90 runs (10 atoms, 30 k-points): from 2.9 min (bands at 1 k-point) to 6.8 min (bands at 8 k-points) on 16 vCPUs, summing to 7.4 h.", "Together these used 173 vCPU-hours."]}}